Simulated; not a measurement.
{"formula": "V2MnRu", "space_group": "P4/mmm", "property": "surface energy and work function", "of": {"face": "(1 0 2)", "termination": "V2MnRu, with V2MnRu at 2.11 Å beneath it as cut"}, "method": {"name": "r²SCAN on a slab", "program": "dft", "known_error": "In our r²SCAN tests on four faces of Fe and Ni, work functions were 0.25 to 1.0 eV too low, and Fe's mean surface energy matched measurement; other magnets' are untested."}, "notes": ["The slab was started in the crystal's magnetic order, and no other was tried at the face.", "The surface stress is rough: in our test on one face of a metal, it went from 0.8 to 1.9 N/m with the mesh and the thickness.", "The moments are sizes, for each element's outermost atoms, however deep those lie. Each is within a sphere whose radius is about 0.4 of its atom's shortest bond, so a change in that bond at the face changes the value by that alone.", "The cut breaks 15.9 V–Mn (2.57 Å), 15.9 V–Ru (2.60 Å), 15.9 V–V (2.94 to 3.04 Å), 7.9 Mn–Ru (2.99 Å), 4.0 Mn–Mn (2.98 Å) and 4.0 Ru–Ru (2.98 Å) bonds per nm², for the two new faces together.", "The slab is bare and stoichiometric. A learned potential (PET-OMat) chose its cut and starting positions, from which r²SCAN relaxed it. A reconstruction may have been missed, and no other thickness was tried.", "The remaining notes are on the crystal's structure and ground state.", "r²SCAN can give a metal moments that are too large, or that the real one lacks, and can choose the wrong order."], "caution": "The crystal's structure or ground state is in some doubt; see the notes after the results.", "structure": {"cell": {"a": 2.985, "c": 5.984}, "sites": [["V", "2g", 0, 0, 0.2459], ["Mn", "1c", 0.5, 0.5, 0], ["Ru", "1d", 0.5, 0.5, 0.5]], "relaxed_in": "r²SCAN", "starting_structure": "a calculated one from the Open Quantum Materials Database", "slab": {"atoms": 20, "thickness_A": 10.6, "surface_cell": {"a": 2.98, "b": 8.45, "gamma": 90.0}}}, "values": {"surface_energy_J_per_m2": 2.43, "work_function_eV": 4.61, "tensile_surface_stress_averaged_over_directions_N_per_m": 0.4, "outer_atoms_move_out_from_slab_middle_A": {"V": 0.02, "Mn": 0.02, "Ru": -0.15}, "moment_within_spheres_of_topmost_atoms_μB": {"V": 1.92, "Mn": 3.48, "Ru": 0.73}, "their_moment_within_spheres_in_the_crystal_μB": {"V": 1.47, "Mn": 2.75, "Ru": 0.45}}, "ground_state": {"method": "r²SCAN", "program": "dft", "energy_above_hull_meV_per_atom": 34, "magnetic_order": "ferrimagnetic"}, "notes_on_the_results": {"notes": ["The remaining notes are on the crystal's structure and ground state.", "Learned potentials relaxed some other structures of this formula and put them higher, and DFT didn't calculate them, so one may still be lower."]}, "run_times": {"this_property": ["The learned potential PET-OMat, first guess at the structure, which DFT may not use (4 atoms): 7 s on 4 vCPUs (AMD EPYC).", "The learned potential PET-OMat, screening and relaxations of candidate slabs, 3 runs (at most 96 atoms): from 29 s (1 face) to 91 s (14 faces) on 16 vCPUs, summing to 2.5 min.", "r²SCAN relaxation in a fixed cell, 5 runs (spin-polarised, cell with vacuum): from 39 s (20 atoms, 65 k-points, 6 steps) to 2.8 min (32 atoms, 52 k-points, 7 steps) on 16 vCPUs, summing to 7.2 min.", "r²SCAN single point, 7 runs (spin-polarised): from 20 s (8 atoms, 1,859 k-points) to 80 s (32 atoms, 95 k-points, cell with vacuum) on 16 vCPUs, summing to 5.0 min.", "r²SCAN single point, 3 runs (4 atoms, spin-polarised): from 30 s (3,971 k-points) to 88 s (4,123 k-points) on 4 vCPUs (Intel Xeon), summing to 3.0 min.", "Together these used 4.1 vCPU-hours.", "These runs were for 5 cuts of its faces together."]}}